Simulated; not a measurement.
{"formula": "Tm2S3", "space_group": "Ia-3", "property": "the band gap in LAK, TASK, mTASK or HLE17, semilocal stand-ins for a hybrid", "method": {"name": "a meta-GGA made for gaps, starting from the crystal as relaxed in r²SCAN", "program": "VASP 6.6.1", "settings": {"functional": "LAK"}, "run_in": "LAK", "in_general": "Each meta-GGA is self-consistent on the ground state's structure and magnetic order, without spin–orbit coupling. Against measured gaps, our mean signed errors for s–p semiconductors and for insulators over 4.5 eV were: TASK +0.1 and −0.5 eV, mTASK +0.4 and +0.5, LAK −0.2 and −2.4, HLE17 −0.3 and −1.7, and r²SCAN −0.6 and −2.5. All were low for oxides with empty d shells, and TASK averaged −0.7 in oxides and fluorides. VASP gives the levels, and our own scripts find the band edges. Any check in GPAW calls Libxc through a wrapper of our own for LAK and HLE17, and makes some of its PAW files afresh.", "caveats": ["Our PAW files hold the 4f electrons of Tm in the core, as those of a trivalent ion, so its 4f moments and levels are left out unless a method treats that shell by name."]}, "structure": {"cell": {"a": 12.488}, "sites": [["Tm", "8a", 0, 0, 0], ["Tm", "24d", 0.2981, 0, 0.25], ["S", "48e", 0.0892, 0.1434, 0.6335]], "relaxed_in": "r²SCAN", "starting_structure": "a measured one from the Crystallography Open Database"}, "values": {"band_gap_in_LAK_in_eV": 2.92, "excess_of_the_least_direct_gap_over_the_band_gap_in_LAK_in_eV": 0}, "notes_on_the_results": {"notes": ["Band gap in LAK, by VASP, on the structure that r²SCAN gave: 2.92 eV, direct, at Γ.", "Band gap in r²SCAN itself, by our DFT code in the ground state: 2.64 eV, direct, at Γ."]}, "run_times": {"this_calculation": ["VASP, LAK ground state and band-edge search (40 atoms, 3×3×3 k-mesh): 19 min on 16 vCPUs (AMD EPYC)."]}}